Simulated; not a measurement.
{"formula": "PbF2", "space_group": "Fm-3m", "property": "the elastic constants, and the bulk, shear and Young's moduli", "method": {"name": "small strains, starting from the crystal as relaxed in BLYP", "program": "our DFT code", "run_in": "BLYP", "as_run": ["Our DFT code strained the relaxed crystal, in BLYP."], "in_general": "The cell is strained slightly along each independent direction, its atoms are relaxed, and the elastic constants are read from the stresses, in the ground state's own method and magnetic order. The moduli are Hill's means for a dense polycrystal at 0 K. They say how a perfect crystal gives at first, and nothing of when it yields or breaks. Our DFT code, VASP or ABINIT gives the forces and stresses, and our own scripts fit the constants to them. Outside our DFT code they also relax the atoms, and they correct VASP's stress for its cutoff."}, "notes": ["Our DFT code strained the relaxed crystal, in BLYP."], "values": {"bulk_modulus_in_GPa": 62, "shear_modulus_in_GPa": 22, "Young's_modulus_in_GPa": 59}, "structure": {"cell": {"a": 6.063}, "sites": [["Pb", "4a", 0, 0, 0], ["F", "8c", 0.25, 0.25, 0.25]], "relaxed_in": "BLYP", "starting_structure": "a measured one from the Crystallography Open Database"}, "notes_on_the_results": {"notes": ["Elastic constants in GPa (atoms relaxed under strains of about 1%): C₁₁ = 98.4, C₁₂ = 44.5, C₄₄ = 19.4.", "A polycrystal, by Hill's mean: bulk modulus 62.4 GPa, shear modulus 22.1 GPa, Young's modulus 59.4 GPa, Poisson's ratio 0.34."]}, "run_times": {"this_calculation": ["Our DFT code, BLYP relaxation in a fixed cell for the elastic constants, 2 runs (3 atoms, 7×7×7 k-mesh, 3 steps): 3 s each on 4 vCPUs (Intel Xeon)."]}}